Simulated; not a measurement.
{"formula": "C20H14ClNO4", "space_group": "P-1", "property": "band gap", "method": {"name": "HSE06, without phonons or spin–orbit coupling, but for the values that name the coupling", "program": "dft", "known_error": ""}, "notes": ["Coordinates of k are in the reciprocal axes of the conventional cell."], "structure": {"cell": {"a": 7.792, "b": 8.287, "c": 13.575, "alpha": 84.64, "beta": 84.34, "gamma": 65.01}, "sites": [["C", "2i", 0.0154, 0.4534, 0.2307], ["C", "2i", 0.0269, 0.8356, 0.4144], ["C", "2i", 0.0278, 0.2962, 0.0549], ["C", "2i", 0.0519, 0.2123, 0.9638], ["C", "2i", 0.0668, 0.9633, 0.2415], ["C", "2i", 0.0687, 0.833, 0.0842], ["C", "2i", 0.0837, 0.6984, 0.4879], ["C", "2i", 0.129, 0.8176, 0.3227], ["C", "2i", 0.139, 0.6396, 0.8832], ["C", "2i", 0.1453, 0.5616, 0.7963], ["C", "2i", 0.182, 0.391, 0.1705], ["C", "2i", 0.1866, 0.3142, 0.0832], ["C", "2i", 0.2087, 0.0735, 0.8242], ["C", "2i", 0.2271, 0.1545, 0.9063], ["C", "2i", 0.2421, 0.5419, 0.4679], ["C", "2i", 0.2911, 0.6611, 0.306], ["C", "2i", 0.3481, 0.5215, 0.3777], ["C", "2i", 0.3422, 0.9786, 0.7437], ["C", "2i", 0.3866, 0.1758, 0.9385], ["C", "2i", 0.3973, 0.0478, 0.365], ["H", "2i", 0.0053, 0.7114, 0.5594], ["H", "2i", -0.0098, 0.4839, 0.7017], ["H", "2i", 0.031, 0.91, 0.7296], ["H", "2i", 0.0982, 0.0422, 0.5715], ["H", "2i", 0.1893, 0.9773, 0.2025], ["H", "2i", 0.214, 0.8143, 0.0668], ["H", "2i", 0.2633, 0.653, 0.9039], ["H", "2i", 0.2746, 0.5125, 0.7487], ["H", "2i", 0.3086, 0.4014, 0.1895], ["H", "2i", 0.2973, 0.1767, 0.3352], ["H", "2i", 0.3255, 0.9632, 0.3919], ["H", "2i", 0.3743, 0.6497, 0.2358], ["H", "2i", 0.4728, 0.3991, 0.3645], ["H", "2i", 0.4699, 0.0687, 0.4238], ["O", "2i", 0.3543, 0.2594, 0.0259], ["O", "2i", 0.3379, 0.8518, 0.7068], ["O", "2i", 0.4679, 0.0462, 0.713], ["O", "2i", 0.4547, 0.8705, 0.1012], ["N", "2i", 0.028, 0.0814, 0.8336], ["Cl", "2i", 0.3115, 0.367, 0.5579]], "relaxed_in": "r²SCAN+rVV10", "starting_structure": "a measured one from the Crystallography Open Database"}, "values": {"band_gap_eV": 3.37, "gap_type": "indirect", "valence_top_at": "zone-boundary point k = (0.5, 0, 0.5)", "conduction_bottom_at": "zone-boundary point k = (0.5, 0.5, 0.5)", "least_direct_gap_eV": 3.41, "least_direct_gap_at": "zone-boundary point k = (0.5, 0, 0)", "band_gap_with_spin_orbit_eV": 3.37}, "ground_state": {"method": "r²SCAN+rVV10", "program": "dft", "energy_above_hull_meV_per_atom": 255, "band_gap_eV": 2.7, "magnetic_order": "none"}, "notes_on_the_results": {"notes": ["Spin–orbit coupling doesn't change the gap in r²SCAN on this structure, and so is taken not to change HSE06's.", "The remaining notes are on the crystal's structure and ground state.", "Its volume ends 7% smaller than in the measured structure from which it began. The calculation leaves out thermal and zero-point expansion."]}, "run_times": {"this_property": ["HSE06 single point with band energies (80 atoms, 12 k-points, bands at 6 k-points): 76 s on 32 vCPUs (Intel Xeon).", "r²SCAN single point, 2 runs (80 atoms): 13 s (18 k-points) and 22 s (60 k-points) on 16 vCPUs (Intel Xeon).", "r²SCAN single point with band energies, 2 runs (80 atoms, 18 k-points): 32 s (bands at 45 k-points) and 45 s (bands at 66 k-points) on 16 vCPUs (Intel Xeon).", "r²SCAN+SOC single point with band energies (80 atoms, 18 k-points, with a search for the band edges over many further k-points): 89 s on 16 vCPUs (Intel Xeon).", "Together these used 94 vCPU-minutes.", "Of these, the runs added for a study of the band edges with spin–orbit coupling (methods run: r²SCAN, r²SCAN+SOC) used 54 vCPU-minutes.", "A calculation may also rest on runs that weren't added for it."]}}